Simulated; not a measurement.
{"formula": "NiCrV4O12", "space_group": "P1", "property": "orbital make-up of the electronic states", "method": {"name": "r²SCAN+U (U = 2.4 eV on Ni, 1 eV on Cr and 1 eV on V), with Löwdin's projections of the states", "program": "our DFT code", "known_error": "In our tests on eleven compounds of Cr to Ni, VASP's U, which acts on other orbitals than our DFT code's, gave the d states 1 to 9 points more of the valence edge, in one made the lowest empty state another band's, and moved the d states' centre up by up to 0.4 eV and the anion's p down by up to 0.6 in the five where those were compared, while another choice of orbitals often changes a share by 10 to 60% of itself."}, "notes": ["Our DFT code projects the states on free atoms' orbitals, made orthogonal by Löwdin's method, and our own script averages over energy, so counts and shares are approximate.", "A shell's centre is the mean energy of the middle 80% of its filled states, over all its element's atoms, and its marks are the means around their 10% and 90% points. Its count includes its share of the bonds, so a formally empty shell has one too.", "What a shell has below the lowest energy that is counted, as in the 2s bands of N, O and F, is left out, so its count can be short.", "Energies are from the valence-band top, and states are counted down to −12 eV. A shell may have gaps between its marks, so its centre is a mean and needn't be a level. Weight in a distant band can pull a mark far out, and the centre too.", "The U lowers the filled states of the shell that it acts on and raises the empty ones, so these figures depend on its size.", "The shares of the highest filled and the lowest empty state are means over any states that are degenerate with them. Those within 0.3 eV can differ, since a flatter band nearby can outweigh that state.", "The rest of the states lies in shells that aren't named, such as most elements' outer s, or in no orbital, as between the atoms. Most metals' empty p shells aren't projected on, so their neighbours' counts and shares take in part of that weight.", "The remaining notes are on the crystal's structure and ground state.", "In our tests on oxides, the gap in r²SCAN with a U missed measured ones by 0.5 eV on average, and was about as often too wide as too narrow.", "r²SCAN+U can choose the wrong magnetic order, or give one to a crystal that really has none.", "With a U, an order of the d orbitals can distort a crystal far more than it really does."], "caution": "The crystal's structure or ground state is in some doubt; see the notes after the results.", "values": {"filled_shells": {"Ni 3d": {"electrons_per_atom": 8.1, "centre_eV": -4.41, "lower_mark_eV": -6.9, "upper_mark_eV": -2.6}, "Cr 3d": {"electrons_per_atom": 4.0, "centre_eV": -3.68, "lower_mark_eV": -6.4, "upper_mark_eV": -1.6}, "V 3d": {"electrons_per_atom": 2.9, "centre_eV": -5.47, "lower_mark_eV": -7.0, "upper_mark_eV": -2.4}, "O 2p": {"electrons_per_atom": 4.8, "centre_eV": -4.76, "lower_mark_eV": -6.7, "upper_mark_eV": -2.8}}, "shares_within_0.3_eV_of_the_valence_band_top_percent": {"V 3d": 67, "O 2p": 24, "Cr 3d": 5, "Ni 3d": 1, "the rest": 3}, "shares_within_0.3_eV_of_the_conduction_band_bottom_percent": {"V 3d": 71, "O 2p": 19, "Cr 3d": 5, "Ni 3d": 1, "the rest": 3}, "shares_of_the_highest_filled_state_percent": {"V 3d": 66, "O 2p": 27, "Ni 3d": 2, "Cr 3d": 2, "the rest": 3}, "shares_of_the_lowest_empty_state_percent": {"V 3d": 69, "O 2p": 17, "Cr 3d": 8, "Ni 3d": 3, "the rest": 3}, "other_spins_edge_below_the_valence_band_top_eV": 2.27, "other_spins_edge_above_the_conduction_band_bottom_eV": 0.11, "top_and_bottom_have_opposite_spins": false}, "structure": {"cell": {"a": 5.667, "b": 6.632, "c": 6.692, "alpha": 84.02, "beta": 75.55, "gamma": 74.14}, "sites": [["Ni", "1a", 0, 0, 0], ["Cr", "1a", 0.4976, 0.8359, 0.165], ["V", "1a", 0.4784, 0.3077, 0.2898], ["V", "1a", 0.4831, 0.7212, 0.6866], ["V", "1a", 0.9873, 0.525, 0.882], ["V", "1a", 0.988, 0.1203, 0.4724], ["O", "1a", 0.0108, 0.2945, 0.0114], ["O", "1a", 0.1169, 0.9468, 0.2807], ["O", "1a", 0.1765, 0.3004, 0.43], ["O", "1a", 0.2797, 0.5434, 0.737], ["O", "1a", 0.3833, 0.878, 0.9061], ["O", "1a", 0.4676, 0.5462, 0.1844], ["O", "1a", 0.5388, 0.8385, 0.4474], ["O", "1a", 0.5874, 0.1168, 0.1147], ["O", "1a", 0.6779, 0.2555, 0.4624], ["O", "1a", 0.7864, 0.5498, 0.7209], ["O", "1a", 0.8638, 0.734, 0.0478], ["O", "1a", 0.9924, 0.0021, 0.6994]], "relaxed_in": "r²SCAN+U (U = 2.4 eV on Ni, 1 eV on Cr and 1 eV on V)", "starting_structure": "a calculated one from the Alexandria database"}, "ground_state": {"method": "r²SCAN+U", "program": "our DFT code", "energy_above_hull_meV_per_atom": 53, "magnetic_order": "ferrimagnetic"}, "notes_on_the_results": {"notes": ["The remaining notes are on the crystal's structure and ground state.", "The crystal's relaxation began in space group C2 with 18 atoms in the primitive cell, and didn't keep that symmetry.", "Against the structure on which the magnetic orders were first compared, the lowest one's relaxation strains the crystal by up to 1.2% and shifts atoms by up to 0.12 Å.", "The electrons with a U may settle in several states, and this is the lowest that a search found in this cell."]}, "run_times": {"this_property": ["Our DFT code, r²SCAN+U single point with density of states (18 atoms, 150 k-points, 891-point k-mesh for the density of states, spin-polarised): 4.6 min on 16 vCPUs (AMD EPYC)."]}}